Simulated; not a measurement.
{"formula": "LiAg2AlF6", "space_group": "Fm-3m", "property": "relaxed structure and formation energy", "method": {"name": "r²SCAN", "program": "dft", "known_error": "On oxides and halides in our tests, it missed measured formation enthalpies by 0.07 eV per atom and volumes by 1% on average. Its competing phases and elements may have used any of our builds. Put on one zero, their energies agreed within 0.13 meV per atom in nine of ten, but about one magnetic run in fifty ended in another state."}, "notes": ["A learned potential took the relaxation's first steps, and DFT finished it. No distortion of lower symmetry was looked for, except any that an order of spins or orbitals brings, so the crystal may be unstable against one.", "The hull is built from a list of measured and predicted phases of these elements, in the same method. Most of those were relaxed by a learned potential and then loosely by DFT, which in a few left the potential's cell as it was.", "In our tests the cohesive energies of 22 transition metals missed by 0.4 eV per atom on average, and a compound carries its elements' errors in proportion.", "The formation energy is relative to bcc Li, fcc Ag, fcc Al and F₂ molecules.", "r²SCAN puts Cu's and Ag's filled d levels too high, so such a compound's gap is typically 1 to 2 eV too narrow, and can close."], "values": {"formation_energy_eV_per_atom": -2.682, "energy_above_hull_meV_per_atom": 0, "cohesive_energy_eV_per_atom": 4.3, "band_gap_eV": 2.81, "gap_is_direct": false, "least_direct_gap_eV": 3.25, "density_g_per_cm3": 5.45, "volume_Å3_per_atom": 11.07, "magnetic_order": "none", "dimensions_of_bonding": 3, "is_polar": false, "nearest_neighbours_Å": {"Al–F": 1.81, "Li–F": 2.0, "Ag–F": 2.7}, "neighbours": {"Li": "6 F at 2.00 Å [LiF₆ octahedron]", "Ag": "12 F at 2.70 Å [AgF₁₂ cuboctahedron]", "Al": "6 F at 1.81 Å [AlF₆ octahedron]", "F": "1 Al at 1.81 Å, 1 Li at 2.00 Å and 4 Ag at 2.70 Å"}, "shortest_distances_of_other_pairs_Å": {"Li–Ag": 3.3, "Ag–Al": 3.3, "Li–Al": 3.81, "Ag–Ag": 3.81}, "lowest_mixture_of_other_formulas": [{"formula": "Ag2AlF5", "space_group": "Immm", "share_of_atoms": 0.533, "formation_energy_eV_per_atom": -2.545, "structure_is_from": "Alexandria"}, {"formula": "Li3AlF6", "space_group": "C2/c", "share_of_atoms": 0.333, "formation_energy_eV_per_atom": -3.476, "structure_is_from": "the Materials Project"}, {"formula": "AgF", "space_group": "P6_3/mmc", "share_of_atoms": 0.133, "formation_energy_eV_per_atom": -1.159, "structure_is_from": "our own calculations"}], "energy_above_that_mixture_meV_per_atom": -12}, "structure": {"cell": {"a": 7.623}, "sites": [["Li", "4a", 0, 0, 0], ["Ag", "8c", 0.25, 0.25, 0.25], ["Al", "4b", 0.5, 0.5, 0.5], ["F", "24e", 0.2627, 0, 0]], "relaxed_in": "r²SCAN", "before_relaxation": {"source": "a calculated one from the Open Quantum Materials Database", "space_group": "Fm-3m", "cell": {"a": 7.518}, "sites": [["Li", "4a", 0, 0, 0], ["Ag", "8c", 0.25, 0.25, 0.25], ["Al", "4b", 0.5, 0.5, 0.5], ["F", "24e", 0.2595, 0, 0]]}}, "notes_on_the_results": {"notes": ["Through its 6 F, Li shares faces with 8 Ag, and corners with 6 Al. Through its 12 F, Ag shares faces with 4 Li, 6 Ag and 4 Al, and corners with 12 Ag. Through its 6 F, Al shares faces with 8 Ag, and corners with 6 Li.", "The AgF in the mixture lies 20 meV per atom below a measured form, which is in space group Fm-3m (COD 9008598).", "Another structure of this formula, one from Alexandria in space group C2/m, lies 2 meV per atom below the crystal, which counts as a tie, and has nearly the same volume.", "No moments survive from a start with parallel spins.", "The band gap is indirect, from X to Γ. The least direct gap lies at Γ."]}, "run_times": {"relaxation_and_ground_state": ["The learned potential PET-MAD, first guess at the structure, which DFT may not use (10 atoms): 10 s on 4 vCPUs (AMD EPYC).", "r²SCAN single point (10 atoms, 5×5×5 k-mesh, spin-polarised): 5 s on 4 vCPUs (AMD EPYC).", "r²SCAN relaxation, 2 runs (10 atoms): 6 s (5×5×5 k-mesh, 5 steps) and 6 s (7×7×7 k-mesh, 2 steps) on 4 vCPUs (AMD EPYC).", "r²SCAN single point with band energies, 2 runs (10 atoms, 5×5×5 k-mesh): 4 s (bands at 30 k-points) and 4 s (bands at 5 k-points) on 4 vCPUs (AMD EPYC).", "Together these used 2.3 vCPU-minutes."]}}